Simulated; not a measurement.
{"formula": "FeBi2", "space_group": "I4/mcm", "property": "relaxed structure and formation energy", "method": {"name": "r²SCAN", "program": "dft", "known_error": "On magnetic metals in our tests, it missed measured formation enthalpies by 0.08 eV per atom and volumes by 2% on average. Its competing phases and elements may have used one too. Put on one zero, their energies agreed within 0.13 meV per atom in nine of ten, but about one magnetic run in fifty ended in another state."}, "notes": ["A learned potential took the relaxation's first steps, and DFT finished it. No distortion of lower symmetry was looked for, except any that an order of spins or orbitals brings, so the crystal may be unstable against one.", "The values with spin–orbit coupling rest on a further run, with no atom moved and the spins started along c. All the others leave it out. In our tests on four compounds of Pb, formation energies lay 0.12 eV per atom below measured enthalpies on average without the coupling, and 0.03 below with it.", "The hull is built from a list of measured and predicted phases of these elements, in the same method. Most of those were relaxed by a learned potential and then loosely by DFT, which in a few left the potential's cell as it was.", "In our tests the cohesive energies of 22 transition metals missed by 0.4 eV per atom on average, and a compound carries its elements' errors in proportion.", "Without spin–orbit coupling, which lowers free atoms of Tl, Pb, Bi and Po, the cohesive energy is too high.", "The states at the Fermi level are averaged over about 0.1 eV.", "Our list of phases has no other structure of this formula, so none was compared.", "r²SCAN puts the magnetic metals Cr, Fe and Co too low in energy beside many of their compounds, so one that has been made can seem unstable, most of all where that element is among its competing phases. In our tests, the formation energies of CoSb, Co₂P, Zr₂Co, HfCo₂, FeGe, FeSi and Cr₃Si lay about 0.1 to 0.2 eV per atom above measured ones, but those of Pt's alloys with Cr or Fe (CrPt₃, FePt, FePt₃ and Fe₃Pt) lay about as far below.", "r²SCAN can give a metal moments that are too large, or that the real one lacks, and can choose the wrong order."], "caution": "Some of these results are doubtful; see the notes after them.", "values": {"formation_energy_eV_per_atom": 0.36, "energy_above_hull_meV_per_atom": 360, "cohesive_energy_eV_per_atom": 2.72, "band_gap_eV": 0.0, "states_at_fermi_level_per_eV_per_atom": 0.51, "unenhanced_sommerfeld_coefficient_mJ_per_K2_per_mol_of_atoms": 1.21, "density_g_per_cm3": 10.98, "volume_Å3_per_atom": 23.9, "magnetic_order": "antiferromagnetic", "kind_of_order_is_decided_in_this_method": true, "net_moment_μB_per_formula_unit": 0.0, "formation_energy_with_spin_orbit_eV_per_atom": 0.403, "band_gap_with_spin_orbit_eV": 0.0, "states_at_fermi_level_with_spin_orbit_per_eV_per_atom": 0.56, "dimensions_of_bonding": 3, "is_polar": false, "nearest_neighbours_Å": {"Fe–Fe": 2.78, "Fe–Bi": 3.02}, "neighbours": {"Fe": "2 Fe at 2.78 Å and 8 Bi at 3.02 Å", "Bi": "4 Fe at 3.02 Å and 3 Bi (2 at 3.27 and 1 at 3.35 Å)"}, "lowest_mixture_of_other_formulas": [{"formula": "Bi", "share_of_atoms": 0.667}, {"formula": "Fe", "share_of_atoms": 0.333}], "energy_above_that_mixture_meV_per_atom": 360}, "structure": {"cell": {"a": 7.178, "c": 5.566}, "sites": [["Fe", "4a", 0, 0, 0.25], ["Bi", "8h", 0.1651, 0.6651, 0]], "relaxed_in": "r²SCAN", "before_relaxation": {"source": "a calculated one from the Open Quantum Materials Database", "space_group": "I4/mcm", "cell": {"a": 6.991, "c": 5.765}, "sites": [["Fe", "4a", 0, 0, 0.25], ["Bi", "8h", 0.1645, 0.6645, 0]]}}, "notes_on_the_results": {"notes": ["The formation energy is relative to ferromagnetic bcc Fe and rhombohedral Bi.", "In its magnetic order, a distortion strains the crystal by up to 1.9%, which is averaged out in the structure that is given."]}, "run_times": {"relaxation_and_ground_state": ["r²SCAN single point, 11 runs: from 8 s (6 atoms, 7×7×7 k-mesh, light settings) to 21 s (6 atoms, 9×9×9 k-mesh, spin-polarised) on 4 vCPUs, summing to 2.5 min.", "r²SCAN single point, 8 runs (spin-polarised): from 9 s (12 atoms, 160 k-points, light settings) to 28 s (24 atoms, 96 k-points, light settings) on 16 vCPUs (AMD EPYC), summing to 2.0 min.", "r²SCAN relaxation, 4 runs (spin-polarised): from 10 s (6 atoms, 256 k-points, 6 steps) to 16 s (6 atoms, 9×9×9 k-mesh, 5 steps) on 16 vCPUs (AMD EPYC), summing to 52 s.", "r²SCAN single point with band energies (12 atoms, 320 k-points, bands at 160 k-points, spin-polarised): 38 s on 16 vCPUs (AMD EPYC).", "r²SCAN single point with density of states (12 atoms, 81 k-points, 648-point k-mesh for the density of states, spin-polarised): 20 s on 16 vCPUs (AMD EPYC).", "r²SCAN+SOC single point with density of states (12 atoms, 81 k-points, 648-point k-mesh for the density of states): 3.9 min on 16 vCPUs (AMD EPYC).", "Together these used 2.2 vCPU-hours."]}}